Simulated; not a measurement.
{"formula": "FeCo10B3", "space_group": "Fm-3m", "property": "plasma frequency and Fermi velocity", "method": {"name": "r²SCAN", "program": "The DFT code and BoltzTraP2 26.3.1", "known_error": "In our tests on 28 metals, its plasma frequencies missed the measured ones by 13% in the median and were mostly too high, most of all in the magnets Fe and FeSn, at 1.7 and 2.6 times the measured."}, "notes": ["BoltzTraP2 interpolated the bands from 1240 irreducible k-points. The sums over the Fermi surface are at 300 K, without spin–orbit coupling. The plasma frequency is Drude's, unscreened. All electrons are taken to have one mean free path λ, which isn't calculated. Correlations that make electrons heavier are left out.", "These are the figures of the magnetic order that is given, and can change much with that order.", "The remaining notes are on the crystal's structure and ground state.", "r²SCAN puts the magnetic metals Cr, Fe and Co too low in energy beside many of their compounds, so one that has been made can seem unstable, most of all where that element is among its competing phases.", "r²SCAN can give a metal moments that are too large, or that the real one lacks, and can choose the wrong order."], "structure": {"cell": {"a": 10.345}, "sites": [["Fe", "8c", 0.25, 0.25, 0.25], ["Co", "32f", 0.3804, 0.3804, 0.3804], ["Co", "48h", 0, 0.1686, 0.1686], ["B", "24e", 0.2785, 0, 0]], "relaxed_in": "r²SCAN", "starting_structure": "a calculated one from the Alexandria database"}, "values": {"plasma_frequency_eV": 2.25, "rms_fermi_velocity_1e5_m_per_s": 1.42, "resistivity_times_mean_free_path_1e-16_ohm_m2": 19.5, "spin_polarisation_of_current_percent": 59}, "ground_state": {"method": "r²SCAN", "program": "dft", "energy_above_hull_meV_per_atom": 71, "magnetic_order": "ferromagnetic"}, "notes_on_the_results": {"notes": ["The mean plasma frequency is 2.01 eV for the majority spin and 1.03 eV for the minority spin, which add in squares. In these sums the two spins have 0.16 and 0.79 states per eV and atom, with root-mean-square velocities of 3.13 and 0.71 × 10⁵ m/s. With one relaxation time, the current's spin polarisation is 59%, in favour of the majority spin."]}, "run_times": {"this_property": ["r²SCAN single point with band energies, 25 runs (28 atoms, 7×7×7 k-mesh, spin-polarised): from 24 s (bands at 20 k-points) to 1.8 min (bands at 160 k-points) on 16 vCPUs (AMD EPYC), summing to 33 min.", "BoltzTraP2, band interpolation and Boltzmann transport, 6 runs (28 atoms): from 10 s (34 bands, 35 irreducible k-points) to 70 s (34 bands, 1,240 irreducible k-points) on 4 vCPUs (AMD EPYC), summing to 2.4 min.", "Together these used 8.9 vCPU-hours."]}}